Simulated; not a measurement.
{"formula": "NaCoH2BP2O9", "space_group": "P2_1/c", "property": "electronic permittivity and Born charges", "method": {"name": "HSE06 perturbation theory, with the ions held, on the structure from r²SCAN+U (U = 2.3 eV on Co), in its magnetic order", "program": "dft", "known_error": "In our tests of HSE06 on 15 magnetic insulators, beside four in which it gave no value or didn't finish, the electronic permittivity was typically 6% from the measured one, and no crystal's mean error was much over 10%, except in two compounds of Eu, whose values were 20 and 51% too high, but no tested crystal was molecular or hydrogen-bonded."}, "notes": ["The indices and the reflectance, at normal incidence, hold well below the gap and above the vibrations, and the polarisability is by Clausius and Mossotti's relation. A single permittivity is a mean over directions, and the single index and the reflectance follow from the mean electronic permittivity. The principal indices are listed lowest first, and the birefringence is their spread.", "Tensors have x along a and y in the plane of a and b, and a Born tensor is that of the atom at its site's listed position, with a row for each direction of the field. An element's sites are numbered in the structure's order.", "The structure's stability wasn't tested in HSE06.", "The remaining notes are on the crystal's structure and ground state.", "In our tests on oxides, the gap in r²SCAN with a U missed measured ones by 0.5 eV on average, and was about as often too wide as too narrow.", "r²SCAN+U can choose the wrong magnetic order, or give one to a crystal that really has none."], "caution": "The crystal's structure or ground state is in some doubt; see the notes after the results.", "structure": {"cell": {"a": 6.52, "b": 11.348, "c": 9.622, "beta": 107.44}, "sites": [["Na", "4e", 0.0722, 0.187, 0.0527], ["Co", "4e", 0.3815, 0.0758, 0.5992], ["H", "4e", 0.2597, 0.6718, 0.709], ["H", "4e", 0.423, 0.6391, 0.2271], ["B", "4e", 0.2681, 0.5468, 0.3488], ["P", "4e", 0.077, 0.5627, 0.8166], ["P", "4e", 0.4684, 0.1733, 0.9332], ["O", "4e", 0.0324, 0.5481, 0.2748], ["O", "4e", 0.0702, 0.1143, 0.605], ["O", "4e", 0.1046, 0.6557, 0.7014], ["O", "4e", 0.301, 0.5301, 0.9123], ["O", "4e", 0.3065, 0.6441, 0.4541], ["O", "4e", 0.3177, 0.066, 0.9285], ["O", "4e", 0.3642, 0.2248, 0.4835], ["O", "4e", 0.3951, 0.5579, 0.2486], ["O", "4e", 0.4926, 0.6934, 0.7137]], "relaxed_in": "r²SCAN+U (U = 2.3 eV on Co)", "starting_structure": "a calculated one from the Materials Project"}, "values": {"electronic_permittivity": 2.48, "refractive_index": 1.57, "principal_refractive_indices": [1.564, 1.568, 1.591], "birefringence": 0.027, "reflectance_below_the_gap": 0.05, "electronic_polarisability_Å3_per_formula_unit": 13.4, "electronic_permittivity_tensor": [[2.53, 0, -0.01], [0, 2.44, 0], [-0.01, 0, 2.46]], "born_charges_e": [{"site": "Na", "mean": 1.15, "tensor": [[1.23, 0.03, -0.07], [0.06, 1.11, 0.07], [-0.03, 0.06, 1.11]]}, {"site": "Co", "mean": 2.31, "tensor": [[2.33, 0.14, -0.09], [0.11, 2.21, -0.11], [-0.09, 0.01, 2.37]]}, {"site": "H1", "mean": 0.82, "tensor": [[1.71, 0.26, -0.03], [0.35, 0.4, 0.03], [-0.38, -0.07, 0.34]]}, {"site": "H2", "mean": 0.56, "tensor": [[0.38, 0.2, -0.04], [0.22, 0.91, -0.11], [-0.06, -0.13, 0.39]]}, {"site": "B", "mean": 2.47, "tensor": [[2.36, 0, 0.43], [0.24, 2.48, 0.14], [0.17, 0.25, 2.58]]}, {"site": "P1", "mean": 3.43, "tensor": [[4.05, 0.32, 0.17], [-0.05, 2.89, -0.12], [0.43, 0.06, 3.36]]}, {"site": "P2", "mean": 3.51, "tensor": [[3.17, 0, -0.36], [-0.35, 3.64, -0.04], [-0.02, 0.27, 3.71]]}, {"site": "O1", "mean": -1.62, "tensor": [[-1.9, -0.36, -0.68], [-0.26, -1.43, -0.47], [-0.62, -0.52, -1.53]]}, {"site": "O2", "mean": -1.55, "tensor": [[-2.25, -0.21, 0.34], [-0.24, -1.14, 0.17], [0.29, 0.2, -1.24]]}, {"site": "O3", "mean": -1.47, "tensor": [[-1.89, -0.57, 0.32], [-0.4, -1.21, 0.43], [0.35, 0.43, -1.31]]}, {"site": "O4", "mean": -1.67, "tensor": [[-2.18, 0.11, -0.51], [0.11, -1.13, 0.43], [-0.58, 0.43, -1.69]]}, {"site": "O5", "mean": -1.67, "tensor": [[-1.4, -0.18, -0.44], [-0.3, -1.59, -0.72], [-0.51, -0.66, -2.01]]}, {"site": "O6", "mean": -1.64, "tensor": [[-1.34, -0.58, -0.16], [-0.52, -2.3, -0.38], [-0.21, -0.48, -1.27]]}, {"site": "O7", "mean": -1.61, "tensor": [[-1.3, -0.48, 0.29], [-0.63, -2.15, 0.59], [0.3, 0.58, -1.36]]}, {"site": "O8", "mean": -1.31, "tensor": [[-1.22, -0.1, 0.33], [-0.22, -1.29, -0.05], [0.4, -0.12, -1.4]]}, {"site": "O9", "mean": -1.74, "tensor": [[-1.76, 0.09, 0.48], [-0.02, -1.41, -0.01], [0.56, 0.11, -2.06]]}]}, "ground_state": {"method": "r²SCAN+U", "program": "dft", "energy_above_hull_meV_per_atom": 0, "magnetic_order": "ferromagnetic", "kind_of_order_is_decided_in_this_method": false}, "notes_on_the_results": {"notes": ["The remaining notes are on the crystal's structure and ground state.", "The magnetic order is undecided, since the lowest states are too close to rank with confidence."]}, "run_times": {"this_property": ["HSE06 single point (64 atoms, 6 k-points, spin-polarised): 26 min on 16 vCPUs (Intel Xeon).", "HSE06 DFPT permittivity and Born charges with their ground state (64 atoms, 6 k-points, further k-points of its own for the field's response, spin-polarised): 22 min on 32 vCPUs (Intel Xeon).", "Together these used 19 vCPU-hours."]}}